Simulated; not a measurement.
{"formula": "La5SnBi4", "space_group": "I4/m", "property": "electric field gradients and quadrupole couplings", "method": {"name": "r²SCAN+rVV10", "program": "dft", "known_error": "In our tests on 74 crystals, 83 quadrupole couplings of various elements lay typically 10% from the measured ones, and within 25% four times in five, though small ones can be far off."}, "notes": ["The gradients are for atoms at rest. Vzz is the tensor's principal value of largest size. A coupling is the size of eQVzz/h, for the isotope's tabulated quadrupole moment Q (Stone, IAEA, INDC(NDS)-0833, 2021, and for Bi arXiv:2503.19488). A site's number counts its element's sites in the structure's order. The gradients are calculated with harder PAW data than usual, which can change the gradients at elements other than Bi by about a tenth.", "Spin–orbit coupling is left out, which can move the gradients at and beside Sn and Bi. In our tests it moved some heavy elements' by next to nothing, and Bi's in Bi₂Se₃ by over half."], "caution": "Some of these results are doubtful; see the notes after them.", "values": {"sites": {"La1": {"Vzz_1e21_V_per_m2": 1.78, "asymmetry": 0.0, "isotope": "139La", "quadrupole_coupling_size_MHz": 8.87, "highest_NQR_line_MHz": 1.9}, "La2": {"Vzz_1e21_V_per_m2": 0.57, "asymmetry": 0.58, "isotope": "139La", "quadrupole_coupling_size_MHz": 2.83, "highest_NQR_line_MHz": 0.586}, "Sn": {"Vzz_1e21_V_per_m2": 4.69, "asymmetry": 0.0}, "Bi": {"Vzz_1e21_V_per_m2": 2.33, "asymmetry": 0.23, "Vzz_axis": "at right angles to c", "isotope": "209Bi", "quadrupole_coupling_size_MHz": 23.8, "highest_NQR_line_MHz": 3.95}}}, "structure": {"cell": {"a": 10.458, "c": 6.6}, "sites": [["La", "2a", 0, 0, 0], ["La", "8h", 0.201, 0.3997, 0], ["Sn", "2b", 0, 0, 0.5], ["Bi", "8h", 0.0988, 0.6996, 0]], "relaxed_in": "r²SCAN+rVV10", "starting_structure": "a calculated one from the Alexandria database"}, "ground_state": {"method": "r²SCAN+rVV10", "program": "dft", "energy_above_hull_meV_per_atom": 59, "magnetic_order": "none"}, "notes_on_the_results": {"notes": ["By Löwdin's projections, Bi's p orbital along the axis of Vzz holds 1.27 electrons, and the two across it 1.28 each on average. These counts move charge from anions to cations, so they compare only between sites with like neighbours, and to about 0.03 electron. In our tests an imbalance of under 0.2 electron followed the gradient poorly.", "At La1, La2 and Sn, a coarser mesh of k-points may change the gradient by up to a quarter, or by 0.04 × 10²¹ V/m² where it is small."]}, "run_times": {"this_property": ["r²SCAN+rVV10 single point with electric field gradients, 2 runs (10 atoms, 800 eV cutoff): 66 s (648 k-points) and 1.8 min (1,215 k-points) on 16 vCPUs (Intel Xeon).", "r²SCAN+rVV10 single point (10 atoms, 256 k-points): 12 s on 16 vCPUs (AMD EPYC).", "Together these used 50 vCPU-minutes."]}}